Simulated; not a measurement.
{"formula": "Cs3Mg2H7", "space_group": "I4/mmm", "property": "effective masses", "method": {"name": "r²SCAN without spin–orbit coupling or phonons, as the bare bands' conductivity masses, averaged over each edge's carriers at 300 K", "program": "The DFT code and BoltzTraP2 26.3.1", "known_error": "In our tests against HSE06 with spin–orbit coupling, r²SCAN's mean masses were 8% off for the electrons of 12 semiconductors and 13% off for the holes of nine, which were mostly too light."}, "notes": ["A carrier's mass is the harmonic mean over directions.", "The distance to the next band is the least at one k-point, among the states within 0.1 eV of the edge.", "Coordinates of k are in the reciprocal axes of the conventional cell.", "The remaining notes are on the crystal's structure and ground state.", "The gap in r²SCAN is typically 20 to 30% too narrow, by our tests."], "structure": {"cell": {"a": 4.271, "c": 23.294}, "sites": [["Cs", "2a", 0, 0, 0], ["Cs", "4e", 0, 0, 0.1841], ["Mg", "4e", 0, 0, 0.4093], ["H", "2b", 0, 0, 0.5], ["H", "4e", 0, 0, 0.3262], ["H", "8g", 0, 0.5, 0.0916]], "relaxed_in": "r²SCAN", "starting_structure": "a calculated one, made by putting other elements into a structure from the Materials Project or the Crystallography Open Database and relaxing it with the learned potential PET-OMat"}, "values": {"electron_mass_mₑ": 0.75, "electron_masses_by_direction_mₑ": {"in the ab plane": 0.51, "along c": 19}, "electron_density_of_states_mass_mₑ": 1.3, "effective_density_of_conduction_states_at_300_K_per_cm3": 3.7e+19, "conduction_bottom_at": "zone-boundary point k = (0.5, 0.5, 0.5)", "distance_to_the_next_conduction_band_eV": 0.96, "hole_mass_mₑ": 1.2, "hole_masses_by_direction_mₑ": {"in the ab plane": 0.89, "along c": 4.9}, "hole_density_of_states_mass_mₑ": 3.6, "effective_density_of_valence_states_at_300_K_per_cm3": 1.7e+20, "valence_top_at": "near k = (0.45, 0, 0)", "distance_to_the_next_valence_band_eV": 0.19}, "ground_state": {"method": "r²SCAN", "program": "dft", "energy_above_hull_meV_per_atom": 35, "magnetic_order": "none"}, "run_times": {"this_property": ["r²SCAN single point with band energies, 2 runs (12 atoms, 49 k-points): 7 s (bands at 37 k-points) and 11 s (bands at 35 k-points) on 4 vCPUs (Intel Xeon).", "r²SCAN single point with band energies, 4 runs (12 atoms, 49 k-points): from 9 s to 13 s (both of those: bands at 320 k-points) on 16 vCPUs (Intel Xeon), summing to 44 s.", "BoltzTraP2, band interpolation and Boltzmann transport (12 atoms, 5 bands, 474 irreducible k-points): 13 s on 4 vCPUs (AMD EPYC).", "Together these used 14 vCPU-minutes."]}}